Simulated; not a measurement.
{"formula": "C2H8ClNS", "space_group": "P2_1/c", "property": "refractive index and optical absorption", "method": {"name": "r²SCAN+rVV10 by independent particles, moved to HSE06's gap, without excitons, local fields, phonons or spin–orbit coupling", "program": "dft", "known_error": "In our tests on three crystals of molecules or rare-gas atoms the refractive index was 6 to 9% too high, partly because their relaxed cells are denser than the measured ones."}, "notes": ["The onsets rest on HSE06's gap, which is too narrow in such crystals, and leave out excitons, which lower a real edge and so take back much of that error, or reverse it. In our two tests, that gap lay 0.3 and 0.4 eV above the measured edge of absorption.", "The remaining notes are on the crystal's structure and ground state.", "In a crystal of molecules, the gap in r²SCAN+rVV10 was typically 35 to 45% narrower than by G₀W₀ in our tests."], "structure": {"cell": {"a": 7.709, "b": 8.264, "c": 8.628, "beta": 102.21}, "sites": [["C", "4e", 0.1738, -0.0089, 0.2098], ["C", "4e", 0.1883, 0.5399, 0.8848], ["H", "4e", 0.0621, 0.5877, 0.9022], ["H", "4e", 0.0644, 0.0743, 0.1663], ["H", "4e", 0.1504, 0.6208, 0.6415], ["H", "4e", 0.2161, 0.0719, 0.4531], ["H", "4e", 0.3091, 0.6912, 0.3853], ["H", "4e", 0.3256, 0.0807, 0.0559], ["H", "4e", 0.3542, 0.1799, 0.2296], ["H", "4e", 0.4494, -0.0031, 0.2192], ["N", "4e", 0.3377, 0.0661, 0.1778], ["S", "4e", 0.3688, 0.6753, 0.9717], ["Cl", "4e", 0.2701, 0.0905, 0.8078]], "relaxed_in": "r²SCAN+rVV10", "starting_structure": "a measured one from the Crystallography Open Database"}, "values": {"refractive_index_at_long_wavelengths": 1.67, "electronic_permittivity": 2.78, "refractive_index_at_589_nm": 1.69, "refractive_index_at_589_nm_by_polarisation": {"at 37° from a": 1.65, "at 50° from c": 1.69, "along b": 1.72}, "birefringence_at_long_wavelengths": 0.062, "birefringence_at_589_nm": 0.066, "abbe_number": 46, "onset_of_direct_absorption_at_1_per_μm_eV": 6.0, "onset_above_band_gap_eV": 0.01, "onset_of_direct_absorption_at_10_per_μm_eV": 6.92, "direct_absorption_at_589_nm_per_μm": 0, "efficiency_of_an_ideal_solar_cell_0.5_μm_thick_by_direct_absorption_percent": 0.0}, "ground_state": {"method": "r²SCAN+rVV10", "program": "dft", "energy_above_hull_meV_per_atom": 77, "magnetic_order": "none"}, "notes_on_the_results": {"notes": ["Every transition is moved up by 0.92 eV, which makes the least direct gap 5.99 eV, as in HSE06. That is also its band gap.", "The transition across r²SCAN+rVV10's least direct gap, at Γ, is weak: its Kane energy 2|p|²/m is 0.56 eV, as a mean over polarisations. The first transition at that point whose mean Kane energy is 1 eV or more lies 1.06 eV higher.", "Some polarisation reaches 1 per μm at 5.99 eV, and at 6.12 eV all of them do, a spread of 0.13 eV. The first polarisation lies at 19° from c and the last at 25° from a, 84° apart.", "Up to 13 eV, the mean ε₂, smoothed by 0.1 eV, has 5 peaks, of which the lowest in energy and the most prominent are 0.41 at 6.3 eV, 3.3 at 8.8 eV, 3.2 at 9.6 eV and 3.5 at 12.2 eV."]}, "run_times": {"this_property": ["HSE06 single point with band energies (52 atoms, 12 k-points, bands at 7 k-points): 28 s on 16 vCPUs (AMD EPYC).", "r²SCAN+rVV10 single point with independent-particle optics (52 atoms, 36 k-points, 197 bands, k·p interpolation between the k-points): 34 s on 16 vCPUs (AMD EPYC).", "r²SCAN+rVV10 single point with independent-particle optics (52 atoms, 36 k-points, 1 k-point for the optics, 86 empty bands): 18 s on 16 vCPUs (AMD EPYC).", "Together these used 21 vCPU-minutes."]}}